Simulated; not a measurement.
{"material": "amorphous Zr₄₅Hf₃₆Mg₁₉ oxide", "family": "amorphous high-κ oxides", "design": {"base": "Zr", "second": "Hf", "second_percent": 36, "third": "Mg", "third_percent": 19, "fourth": null, "fourth_percent": 0, "nitrogen": 0}, "nominal_atomic_percent": {"Hf": 12.81, "Mg": 6.76, "O": 64.41, "Zr": 16.01}, "method": "One cell of this glass, which learned potentials quenched from the melt and DFT then relaxed. One cell's values scatter about the glass's. Springs kept the hot anions from pairing. So fast a quench leaves more disorder than a real glass has, and the composition may really crystallise or unmix. VASP then calculated the cells in r²SCAN+rVV10 at one k-point, without spin. A cell counts as relaxed if no force is over 0.15 eV/Å. A learned potential proposes how the ions follow a strain or a field, and directions in which it slides are pinned. That can leave one cell's modulus a fifth too high. The moduli are Voigt's averages, an upper bound. Neighbours are counted within 1.32 times the cation's usual distance to its three nearest anions, and their means are over the cations. The mean bond length averages each kind of bond's median. The formation energy is from the elements' crystals and molecules, whose runs had their own cutoff and k-meshes, with no correction. The electrons' responses are plain r²SCAN's. The spectrum is of independent electrons on a finer mesh, with the empty bands raised by HSE06's shift. Tauc's line is fitted where α is 30,000 to 200,000 per cm, and no gap is given where it ends well below the cells' lowest transitions. The index is at 633 nm, from ε∞ in a finite field, with that spectrum's dispersion.", "check_against_measurements": {"summary": "Against measurements on dense films and bulk glasses of oxides and oxynitrides, this method's mean error, and its root-mean-square error in a change, were: density 1% low and 5% (45 cases); Young's modulus 18% low and 21% (29 cases); index 1% high and 3% (34 cases); dielectric constant κ 3% low and 37% (76 cases); Tauc gap 13% low and 23% (31 cases, and 1 with no value). Over amorphous materials of all sorts, they were 1% high and 2% for 50 bond lengths, and 1% high and 13% for 53 coordination numbers. No formation energy or thermal conductivity was compared.", "properties": {"density": {"bar": "met", "least_change_taken_as_resolved": "12%"}, "Young's modulus": {"bar": "missed, with an error in a change of 21% (23% among films), against a bar of 11% and 64% for predicting no change", "least_change_taken_as_resolved": "26%"}, "refractive index": {"bar": "missed, with an error in a change of 4.1% among films, against a bar of 3.5% and 19% for predicting no change", "least_change_taken_as_resolved": "7%"}, "dielectric constant κ": {"bar": "missed, with an error in a change of 37% (45% among films), against a bar of 15% and 90% for predicting no change", "least_change_taken_as_resolved": "57%"}, "Tauc gap": {"bar": "missed, with an error in a change of 23%, against a bar of 9% and 39% for predicting no change", "least_change_taken_as_resolved": "26%"}, "mean bond length": {"bar": "missed, with an error in a change of 2.7% among films, against a bar of 2% and 22% for predicting no change", "least_change_taken_as_resolved": "4%"}, "mean coordination number": {"bar": "missed, with an error in a change of 13% (15% among films), against a bar of 10% and 69% for predicting no change", "least_change_taken_as_resolved": "17%"}}}, "known_limit": "In the comparison with measurements, five of nine films with much La or Zr had a calculated κ of 1.6 to 1.8 times the measured one, though two of LaLuO₃ had a third too little. So a rise in κ that comes from adding either may not be real.", "atoms_in_the_cell": {"Hf": 13, "Mg": 6, "O": 64, "Zr": 16}, "density_g_per_cm3": 6.948, "youngs_modulus_gpa": 144.422, "mean_coordination": 6.457, "mean_bond_length_angstrom": 2.118, "formation_energy_ev_per_atom": -3.596, "static_dielectric_constant": 22.727, "refractive_index": 2.118, "tauc_gap_ev": 5.081, "bulk_modulus_gpa": 126.736, "shear_modulus_gpa": 55.12, "electronic_dielectric_constant": 4.346, "hse06_gap_between_levels_at_gamma_ev": 5.034, "failures": [], "structure_from_the_learned_potential": {"cubic_cell_side_angstrom": 10.677, "positions_angstrom": {"Hf": [[7.062, 4.25, 8.487], [8.002, 1.471, 10.092], [0.43, 5.559, 3.181], [9.093, 3.207, 4.121], [0.749, 3.188, 0.651], [8.47, 1.538, 6.895], [9.708, 0.751, 2.089], [6.148, 6.311, 0.231], [5.263, 0.993, 7.642], [6.449, 3.457, 2.058], [2.913, 7.086, 4.84], [4.073, 10.581, 4.888], [0.141, 7.039, 6.475]], "Mg": [[2.263, 1.438, 8.61], [4.089, 8.67, 0.152], [8.408, 8.911, 1.165], [8.148, 6.306, 2.736], [9.359, 6.546, 9.383], [6.43, 0.346, 2.231]], "O": [[9.432, 10.588, 5.992], [3.971, 2.455, 8.19], [10.329, 1.51, 3.927], [7.381, 5.125, 1.38], [0.867, 2.601, 9.275], [6.315, 0.288, 9.192], [1.06, 1.34, 1.499], [4.42, 6.292, 3.764], [8.66, 8.421, 9.689], [9.593, 2.075, 0.447], [10.319, 3.82, 2.441], [7.547, 5.888, 9.469], [1.577, 5.21, 1.217], [2.131, 0.871, 5.689], [5.939, 10.031, 4.146], [5.769, 8.113, 9.712], [0.358, 8.078, 8.164], [2.862, 4.518, 9.639], [2.183, 4.171, 3.66], [1.57, 8.64, 5.871], [9.391, 5.805, 7.31], [6.954, 10.572, 6.731], [4.991, 4.596, 0.907], [1.884, 3.409, 6.756], [9.405, 7.944, 5.434], [1.358, 5.64, 7.868], [1.512, 10.308, 8.579], [9.84, 2.945, 6.175], [7.243, 4.309, 3.879], [3.673, 8.784, 4.108], [4.069, 10.045, 7.023], [1.183, 6.031, 5.117], [6.993, 7.633, 1.577], [6.8, 4.911, 6.522], [6.589, 2.488, 7.343], [3.441, 6.868, 6.788], [5.148, 4.752, 8.816], [7.084, 7.476, 4.192], [4.777, 1.687, 5.615], [4.855, 3.586, 3.43], [8.467, 9.991, 3.209], [0.56, 9.816, 3.246], [5.28, 1.839, 1.387], [10.524, 4.948, 9.824], [6.63, 2.999, 10.153], [3.532, 1.06, 10.157], [10.196, 9.809, 0.841], [4.159, 4.203, 5.863], [9.391, 5.331, 4.428], [7.261, 7.971, 6.884], [7.976, 2.139, 2.544], [8.787, 2.933, 8.514], [7.645, 2.08, 5.116], [2.92, 7.697, 9.408], [0.418, 7.666, 10.631], [1.98, 6.992, 2.905], [2.441, 9.523, 1.018], [4.965, 9.714, 1.7], [9.983, 7.05, 2.359], [4.403, 7.006, 1.289], [3.322, 1.118, 3.499], [2.877, 3.018, 1.105], [7.831, 0.103, 0.84], [9.007, 0.217, 8.727]], "Zr": [[2.873, 2.823, 5.0], [6.008, 3.426, 5.262], [7.808, 9.452, 5.057], [3.353, 4.828, 7.612], [7.083, 9.086, 8.58], [3.514, 5.038, 2.285], [2.58, 8.734, 7.749], [10.488, 9.553, 9.488], [0.94, 8.45, 1.823], [0.084, 3.863, 7.907], [5.345, 8.109, 2.901], [0.496, 10.623, 5.004], [4.358, 3.027, 10.257], [7.927, 6.38, 5.748], [3.132, 0.799, 1.454], [1.587, 6.108, 9.96]]}}, "structure_relaxed_by_dft": {"cubic_cell_side_angstrom": 10.576, "positions_angstrom": {"Hf": [[7.076, 4.261, 8.41], [7.906, 1.469, 10.019], [0.421, 5.492, 3.167], [9.018, 3.154, 4.104], [0.727, 3.147, 0.63], [8.38, 1.504, 6.852], [9.642, 0.738, 2.085], [6.015, 6.211, 0.139], [5.19, 1.001, 7.645], [6.389, 3.437, 2.064], [2.935, 6.954, 4.819], [4.072, 10.463, 4.851], [0.108, 6.933, 6.416]], "Mg": [[2.234, 1.496, 8.364], [4.03, 8.613, 0.106], [8.326, 8.823, 1.122], [8.045, 6.286, 2.637], [9.326, 6.545, 9.373], [6.355, 0.354, 2.22]], "O": [[9.333, 10.462, 5.958], [3.98, 2.579, 8.085], [10.259, 1.479, 3.926], [7.299, 5.077, 1.338], [0.856, 2.548, 9.196], [6.278, 0.283, 9.151], [1.061, 1.304, 1.484], [4.431, 6.198, 3.7], [8.56, 8.396, 9.592], [9.502, 2.068, 0.457], [10.209, 3.757, 2.437], [7.536, 5.888, 9.405], [1.525, 5.145, 1.214], [2.131, 0.832, 5.701], [5.899, 9.947, 4.063], [5.655, 8.027, 9.57], [0.3, 8.02, 8.069], [2.845, 4.473, 9.59], [2.131, 4.102, 3.614], [1.56, 8.505, 5.804], [9.275, 5.676, 7.247], [6.846, 10.479, 6.687], [4.933, 4.546, 0.941], [1.865, 3.324, 6.745], [9.301, 7.84, 5.355], [1.376, 5.61, 7.797], [1.496, 10.248, 8.443], [9.74, 2.899, 6.12], [7.172, 4.33, 3.888], [3.657, 8.665, 4.097], [4.06, 9.943, 6.977], [1.196, 5.93, 5.091], [6.892, 7.58, 1.495], [6.654, 4.902, 6.5], [6.532, 2.485, 7.305], [3.487, 6.819, 6.752], [5.161, 4.865, 8.856], [7.002, 7.396, 4.092], [4.718, 1.674, 5.605], [4.792, 3.483, 3.441], [8.451, 9.868, 3.194], [0.626, 9.703, 3.224], [5.241, 1.823, 1.362], [10.425, 4.886, 9.742], [6.568, 3.018, 10.066], [3.566, 1.032, 9.938], [10.108, 9.709, 0.846], [4.071, 4.217, 5.78], [9.332, 5.266, 4.43], [7.172, 7.883, 6.759], [7.9, 2.127, 2.535], [8.712, 2.917, 8.459], [7.546, 2.029, 5.06], [2.861, 7.637, 9.322], [0.35, 7.566, 10.517], [1.997, 6.884, 2.879], [2.375, 9.441, 0.916], [4.846, 9.672, 1.664], [9.878, 6.987, 2.338], [4.304, 6.951, 1.23], [3.264, 1.066, 3.47], [2.853, 2.957, 1.096], [7.761, 0.108, 0.866], [8.943, 0.264, 8.637]], "Zr": [[2.839, 2.764, 4.938], [5.93, 3.395, 5.246], [7.736, 9.354, 5.011], [3.38, 4.799, 7.581], [6.992, 8.976, 8.462], [3.438, 4.985, 2.255], [2.556, 8.66, 7.652], [10.405, 9.512, 9.393], [0.936, 8.356, 1.801], [0.08, 3.828, 7.834], [5.279, 8.017, 2.827], [0.509, 10.47, 4.99], [4.337, 3.011, 10.17], [7.812, 6.269, 5.612], [3.134, 0.771, 1.401], [1.584, 6.053, 9.88]]}}, "run_times": ["melt and quench on the learned potential PET-MAD-S 1.6 (with VASP's single points, to correct its pressure), 6 runs (98 to 101 atoms): 3,524 to 5,427 s each on 4 vCPUs (Intel Xeon).", "r²SCAN+rVV10 relaxation in VASP, 6 runs (98 to 101 atoms): 372 to 812 s each on 16 vCPUs (AMD EPYC, Intel Xeon).", "r²SCAN response to a field in VASP, 4 runs (99 to 101 atoms): 881 to 2,094 s each on 16 vCPUs (AMD EPYC, Intel Xeon).", "r²SCAN+rVV10 force constants in VASP, 4 runs (99 to 101 atoms): 530 to 881 s each on 16 vCPUs (AMD EPYC).", "r²SCAN+rVV10 elastic constants in VASP, 5 runs (98 to 101 atoms): 784 to 1,961 s each on 16 vCPUs (AMD EPYC, Intel Xeon).", "HSE06 levels in VASP, 4 runs (99 to 101 atoms): 182 to 380 s each on 16 vCPUs (AMD EPYC, Intel Xeon).", "r²SCAN optical spectrum in VASP, 4 runs (99 to 101 atoms): 463 to 851 s each on 16 vCPUs (AMD EPYC, Intel Xeon).", "r²SCAN+rVV10 elastic constants in VASP, with no result: 1,221 s on 16 vCPUs (AMD EPYC)."]}